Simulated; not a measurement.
{"formula": "Ag2Mo2O7", "space_group": "P-1", "property": "permittivity and refractive index", "units": {}, "notes": ["The starting structure is a measured one from the Crystallography Open Database, with 22 atoms in the primitive cell.", "The ground states with a U are in PBE+U (U = 4.38 eV on Mo).", "A method without structure_from relaxed the crystal itself. Its time sums all of its runs on this crystal, with any search of magnetic orders. A method with structure_from starts from that ground state, whose runs its time leaves out, and so does one with relaxed_again_from, which then relaxes the crystal by its own method. Runs on elements and free atoms, which many crystals share, are mostly left out too. Machines differ, so like runs' times can differ severalfold. K-points are counted before symmetry."], "notes_on_several_methods": [{"methods": ["B3LYP", "HSE06", "HSE06+D3", "HSEsol", "PBE0", "r²SCAN0", "r²SCANh"], "note": "The force constants come from a coarser k-mesh than usual, and are corrected by the change that r²SCAN shows between the two."}], "caution": "Some of these results are doubtful; see the notes after them.", "calculated": {"the local density approximation": [{"method": "LDA", "program": "dft", "structure_from": "LDA", "calculation": "the dielectric response", "qualified_as": {"refractive index": "of the electrons alone, at long wavelengths", "birefringence": "of the electrons alone, at long wavelengths; in size"}, "caution": "Some of these results are doubtful; see the notes after them.", "values": {"static permittivity": 19.1, "electronic permittivity": 7.35, "refractive index": 2.71, "birefringence": 0.361}, "details": {"static permittivity": "a mean over directions, with 27.4 along a, 17.9 across it in the plane of a and b, and 11.9 normal to that of the calculated P-1 cell", "electronic permittivity": "a mean over directions, with 8.08 along a, 6.99 across it in the plane of a and b, and 6.98 normal to that of the calculated P-1 cell", "refractive index": "a mean over directions, with 2.84 along a, 2.64 across it in the plane of a and b, and 2.64 normal to that of the calculated P-1 cell"}, "vCPU_hours": 0.86, "longest_run": "LDA DFPT Γ-point phonons, permittivity and Born charges with their ground state (22 atoms, 100 k-points, further k-points of its own for the field's response): 3.2 min on 16 vCPUs (Intel Xeon)", "notes_on_the_results": {"notes": ["In LDA, whose gaps are usually too narrow, the least direct gap is only 1.42 eV, so the index and the figures that follow from it may be too large."]}}], "GGAs": [{"method": "BLYP", "program": "dft", "structure_from": "BLYP", "calculation": "the dielectric response", "qualified_as": {"refractive index": "of the electrons alone, at long wavelengths", "birefringence": "of the electrons alone, at long wavelengths; in size"}, "caution": "Some of these results are doubtful; see the notes after them.", "values": {"static permittivity": 14.7, "electronic permittivity": 5.01, "refractive index": 2.24, "birefringence": 0.214}, "details": {"static permittivity": "a mean over directions, with 22.5 along a, 10.6 across it in the plane of a and b, and 10.9 normal to that of the calculated P-1 cell", "electronic permittivity": "a mean over directions, with 5.31 along a, 4.71 across it in the plane of a and b, and 5 normal to that of the calculated P-1 cell", "refractive index": "a mean over directions, with 2.3 along a, 2.17 across it in the plane of a and b, and 2.24 normal to that of the calculated P-1 cell"}, "vCPU_hours": 0.62, "longest_run": "BLYP DFPT Γ-point phonons, permittivity and Born charges with their ground state (22 atoms, 48 k-points, further k-points of its own for the field's response): 2.3 min on 16 vCPUs (Intel Xeon)"}, {"method": "PBE", "program": "dft", "structure_from": "PBE", "calculation": "the dielectric response", "qualified_as": {"refractive index": "of the electrons alone, at long wavelengths", "birefringence": "of the electrons alone, at long wavelengths; in size"}, "caution": "Some of these results are doubtful; see the notes after them.", "values": {"static permittivity": 15.3, "electronic permittivity": 5.85, "refractive index": 2.42, "birefringence": 0.349}, "details": {"static permittivity": "a mean over directions, with 23.4 along a, 10.5 across it in the plane of a and b, and 11.9 normal to that of the calculated P-1 cell", "electronic permittivity": "a mean over directions, with 6.02 along a, 5.23 across it in the plane of a and b, and 6.29 normal to that of the calculated P-1 cell", "refractive index": "a mean over directions, with 2.45 along a, 2.29 across it in the plane of a and b, and 2.51 normal to that of the calculated P-1 cell"}, "vCPU_hours": 6.4, "longest_run": "PBE DFPT Γ-point phonons, permittivity and Born charges with their ground state (22 atoms, 60 k-points, 96-point k-mesh for the field's response in a reduced basis): 24 min on 16 vCPUs (Intel Xeon)"}, {"method": "PBEsol", "program": "dft", "structure_from": "PBEsol", "calculation": "the dielectric response", "qualified_as": {"refractive index": "of the electrons alone, at long wavelengths", "birefringence": "of the electrons alone, at long wavelengths; in size"}, "values": {"static permittivity": 21.1, "electronic permittivity": 6.59, "refractive index": 2.57, "birefringence": 0.32}, "details": {"static permittivity": "a mean over directions, with 29.1 along a, 22.1 across it in the plane of a and b, and 12.3 normal to that of the calculated P-1 cell", "electronic permittivity": "a mean over directions, with 7.25 along a, 6.25 across it in the plane of a and b, and 6.27 normal to that of the calculated P-1 cell", "refractive index": "a mean over directions, with 2.69 along a, 2.5 across it in the plane of a and b, and 2.5 normal to that of the calculated P-1 cell"}, "vCPU_hours": 2.2, "longest_run": "PBEsol DFPT Γ-point phonons with their ground state (22 atoms, 210 k-points): 6.9 min on 16 vCPUs (Intel Xeon)"}, {"method": "revPBE", "program": "dft", "structure_from": "revPBE", "calculation": "the dielectric response", "qualified_as": {"refractive index": "of the electrons alone, at long wavelengths", "birefringence": "of the electrons alone, at long wavelengths; in size"}, "caution": "Some of these results are doubtful; see the notes after them.", "values": {"static permittivity": 4.64, "electronic permittivity": 2.59, "refractive index": 1.61, "birefringence": 0.272}, "details": {"static permittivity": "a mean over directions, with 4.52 along a, 3.86 across it in the plane of a and b, and 5.52 normal to that of the calculated P-1 cell", "electronic permittivity": "a mean over directions, with 3.11 along a, 2.24 across it in the plane of a and b, and 2.43 normal to that of the calculated P-1 cell", "refractive index": "a mean over directions, with 1.76 along a, 1.5 across it in the plane of a and b, and 1.56 normal to that of the calculated P-1 cell"}, "vCPU_hours": 0.28, "longest_run": "revPBE DFPT Γ-point phonons, permittivity and Born charges with their ground state (22 atoms, 30 k-points, further k-points of its own for the field's response): 63 s on 16 vCPUs (AMD EPYC)", "notes_on_the_results": {"notes": ["The lowest frequency is too near zero to tell whether the crystal would distort, since for such a vibration a real one under 20 cm⁻¹ can't be told from an imaginary one."]}}, {"method": "RPBE", "program": "dft", "structure_from": "RPBE", "calculation": "the dielectric response", "qualified_as": {"refractive index": "of the electrons alone, at long wavelengths", "birefringence": "of the electrons alone, at long wavelengths; in size"}, "caution": "Some of these results are doubtful; see the notes after them.", "values": {"electronic permittivity": 2.85, "refractive index": 1.69, "birefringence": 0.332}, "details": {"electronic permittivity": "a mean over directions, with 3.48 along a, 2.37 across it in the plane of a and b, and 2.7 normal to that of the calculated P-1 cell", "refractive index": "a mean over directions, with 1.86 along a, 1.54 across it in the plane of a and b, and 1.64 normal to that of the calculated P-1 cell"}, "vCPU_hours": 0.28, "longest_run": "RPBE DFPT Γ-point phonons, permittivity and Born charges with their ground state (22 atoms, 36 k-points, further k-points of its own for the field's response): 64 s on 16 vCPUs (AMD EPYC)", "notes_on_the_results": {"notes": ["The static permittivity is too unsure to count as a result. A polar vibration, at 15 cm⁻¹, is too near zero to tell whether the crystal would distort, since for such a vibration a real frequency under 20 cm⁻¹ can't be told from an imaginary one."]}}], "GGAs with dispersion forces": [{"method": "PBE+D3", "program": "dft", "structure_from": "PBE+D3", "calculation": "the dielectric response", "qualified_as": {"refractive index": "of the electrons alone, at long wavelengths", "birefringence": "of the electrons alone, at long wavelengths; in size"}, "values": {"static permittivity": 19.3, "electronic permittivity": 6.09, "refractive index": 2.47, "birefringence": 0.304}, "details": {"static permittivity": "a mean over directions, with 26.3 along a, 19.9 across it in the plane of a and b, and 11.8 normal to that of the calculated P-1 cell", "electronic permittivity": "a mean over directions, with 6.76 along a, 5.76 across it in the plane of a and b, and 5.73 normal to that of the calculated P-1 cell", "refractive index": "a mean over directions, with 2.6 along a, 2.4 across it in the plane of a and b, and 2.39 normal to that of the calculated P-1 cell"}, "vCPU_hours": 3.4, "longest_run": "PBE+D3 DFPT Γ-point phonons, permittivity and Born charges with their ground state (22 atoms, 64 k-points, 240-point k-mesh for the field's response in a reduced basis): 13 min on 16 vCPUs (AMD EPYC)"}, {"method": "revPBE+D3", "program": "dft", "structure_from": "revPBE+D3", "calculation": "the dielectric response", "qualified_as": {"refractive index": "of the electrons alone, at long wavelengths", "birefringence": "of the electrons alone, at long wavelengths; in size"}, "caution": "Some of these results are doubtful; see the notes after them.", "values": {"static permittivity": 18.8, "electronic permittivity": 5.87, "refractive index": 2.42, "birefringence": 0.304}, "details": {"static permittivity": "a mean over directions, with 25.4 along a, 19.2 across it in the plane of a and b, and 11.8 normal to that of the calculated P-1 cell", "electronic permittivity": "a mean over directions, with 6.57 along a, 5.58 across it in the plane of a and b, and 5.44 normal to that of the calculated P-1 cell", "refractive index": "a mean over directions, with 2.56 along a, 2.36 across it in the plane of a and b, and 2.33 normal to that of the calculated P-1 cell"}, "vCPU_hours": 0.84, "longest_run": "revPBE+D3 DFPT Γ-point phonons, permittivity and Born charges with their ground state (22 atoms, 64 k-points, further k-points of its own for the field's response): 3.1 min on 16 vCPUs (Intel Xeon)"}], "meta-GGAs": [{"method": "r²SCAN", "program": "dft", "structure_from": "r²SCAN", "calculation": "the dielectric response", "qualified_as": {"refractive index": "of the electrons alone, at long wavelengths", "birefringence": "of the electrons alone, at long wavelengths; in size"}, "values": {"static permittivity": 16.7, "electronic permittivity": 5.48, "refractive index": 2.34, "birefringence": 0.243}, "details": {"static permittivity": "a mean over directions, with 23.3 along a, 16 across it in the plane of a and b, and 10.7 normal to that of the calculated P-1 cell", "electronic permittivity": "a mean over directions, with 6.01 along a, 5.19 across it in the plane of a and b, and 5.23 normal to that of the calculated P-1 cell", "refractive index": "a mean over directions, with 2.45 along a, 2.28 across it in the plane of a and b, and 2.29 normal to that of the calculated P-1 cell"}, "vCPU_hours": 0.41, "longest_run": "r²SCAN DFPT Γ-point phonons, permittivity and Born charges with their ground state (22 atoms, 64 k-points, further k-points of its own for the field's response): 92 s on 16 vCPUs (AMD EPYC)"}, {"method": "r²SCAN", "program": "dft", "structure_from": "r²SCAN+rVV10", "calculation": "the dielectric response", "qualified_as": {"refractive index": "of the electrons alone, at long wavelengths", "birefringence": "of the electrons alone, at long wavelengths; in size"}, "values": {"electronic permittivity": 5.7, "refractive index": 2.39, "birefringence": 0.254}, "details": {"electronic permittivity": "a mean over directions, with 6.29 along a, 5.44 across it in the plane of a and b, and 5.37 normal to that of the calculated P-1 cell", "refractive index": "a mean over directions, with 2.51 along a, 2.33 across it in the plane of a and b, and 2.32 normal to that of the calculated P-1 cell"}, "vCPU_hours": 3.3, "longest_run": "r²SCAN+rVV10 finite-difference Γ-point phonons with their ground state (22 atoms, 64 k-points): 11 min on 16 vCPUs (Intel Xeon)", "time_is_shared_with": ["r²SCAN+rVV10"]}, {"method": "r²SCAN", "program": "dft", "structure_from": "r²SCAN+D4", "calculation": "the dielectric response", "qualified_as": {"refractive index": "of the electrons alone, at long wavelengths", "birefringence": "of the electrons alone, at long wavelengths; in size"}, "values": {"electronic permittivity": 5.61, "refractive index": 2.37, "birefringence": 0.251}, "details": {"electronic permittivity": "a mean over directions, with 6.18 along a, 5.34 across it in the plane of a and b, and 5.3 normal to that of the calculated P-1 cell", "refractive index": "a mean over directions, with 2.49 along a, 2.31 across it in the plane of a and b, and 2.3 normal to that of the calculated P-1 cell"}, "vCPU_hours": 1.6, "longest_run": "r²SCAN+D4 finite-difference Γ-point phonons with their ground state (22 atoms, 64 k-points): 5.6 min on 16 vCPUs (AMD EPYC)", "time_is_shared_with": ["r²SCAN+D4"]}, {"method": "r²SCAN+D3", "program": "dft", "structure_from": "r²SCAN+D3", "calculation": "the dielectric response", "qualified_as": {"refractive index": "of the electrons alone, at long wavelengths", "birefringence": "of the electrons alone, at long wavelengths; in size"}, "caution": "Some of these results are doubtful; see the notes after them.", "values": {"static permittivity": 16.0, "electronic permittivity": 5.63, "refractive index": 2.37, "birefringence": 0.254}, "details": {"static permittivity": "a mean over directions, with 22.8 along a, 14.8 across it in the plane of a and b, and 10.5 normal to that of the calculated P-1 cell", "electronic permittivity": "a mean over directions, with 6.2 along a, 5.36 across it in the plane of a and b, and 5.32 normal to that of the calculated P-1 cell", "refractive index": "a mean over directions, with 2.49 along a, 2.31 across it in the plane of a and b, and 2.31 normal to that of the calculated P-1 cell"}, "vCPU_hours": 0.76, "longest_run": "r²SCAN+D3 DFPT Γ-point phonons, permittivity and Born charges with their ground state (22 atoms, 64 k-points, further k-points of its own for the field's response): 2.8 min on 16 vCPUs (Intel Xeon)"}, {"method": "r²SCAN+D4", "program": "dft", "structure_from": "r²SCAN+D4", "calculation": "the dielectric response", "values": {"static permittivity": 16.0}, "details": {"static permittivity": "a mean over directions, with 22.7 along a, 14.7 across it in the plane of a and b, and 10.5 normal to that of the calculated P-1 cell"}, "vCPU_hours": 1.6, "longest_run": "r²SCAN+D4 finite-difference Γ-point phonons with their ground state (22 atoms, 64 k-points): 5.6 min on 16 vCPUs (AMD EPYC)", "time_is_shared_with": ["r²SCAN"]}, {"method": "r²SCAN+rVV10", "program": "dft", "structure_from": "r²SCAN+rVV10", "calculation": "the dielectric response", "values": {"static permittivity": 15.7}, "details": {"static permittivity": "a mean over directions, with 22.4 along a, 14.1 across it in the plane of a and b, and 10.5 normal to that of the calculated P-1 cell"}, "vCPU_hours": 3.3, "longest_run": "r²SCAN+rVV10 finite-difference Γ-point phonons with their ground state (22 atoms, 64 k-points): 11 min on 16 vCPUs (Intel Xeon)", "time_is_shared_with": ["r²SCAN"]}], "functionals with a Hubbard U": [{"method": "PBE+U", "program": "dft", "structure_from": "PBE+U", "calculation": "the dielectric response", "qualified_as": {"refractive index": "of the electrons alone, at long wavelengths", "birefringence": "of the electrons alone, at long wavelengths; in size"}, "caution": "Some of these results are doubtful; see the notes after them.", "values": {"static permittivity": 15.0, "electronic permittivity": 5.68, "refractive index": 2.38, "birefringence": 0.328}, "details": {"static permittivity": "a mean over directions, with 22.7 along a, 10.5 across it in the plane of a and b, and 11.8 normal to that of the calculated P-1 cell", "electronic permittivity": "a mean over directions, with 5.75 along a, 5.15 across it in the plane of a and b, and 6.15 normal to that of the calculated P-1 cell", "refractive index": "a mean over directions, with 2.4 along a, 2.27 across it in the plane of a and b, and 2.48 normal to that of the calculated P-1 cell"}, "vCPU_hours": 9.0, "longest_run": "PBE+U DFPT Γ-point phonons, permittivity and Born charges with their ground state (22 atoms, 60 k-points, 96-point k-mesh for the field's response in a reduced basis): 34 min on 16 vCPUs (AMD EPYC)"}], "hybrid functionals": [{"method": "B3LYP", "program": "dft", "structure_from": "B3LYP", "calculation": "the dielectric response", "qualified_as": {"refractive index": "of the electrons alone, at long wavelengths", "birefringence": "of the electrons alone, at long wavelengths; in size"}, "caution": "Some of these results are doubtful; see the notes after them.", "values": {"static permittivity": 13.2, "electronic permittivity": 4.07, "refractive index": 2.02, "birefringence": 0.145}, "details": {"static permittivity": "a mean over directions, with 20.2 along a, 9.65 across it in the plane of a and b, and 9.73 normal to that of the calculated P-1 cell", "electronic permittivity": "a mean over directions, with 4.35 along a, 3.89 across it in the plane of a and b, and 3.98 normal to that of the calculated P-1 cell", "refractive index": "a mean over directions, with 2.08 along a, 1.97 across it in the plane of a and b, and 2 normal to that of the calculated P-1 cell"}, "vCPU_hours": 19, "longest_run": "B3LYP DFPT Γ-point phonons with their ground state (22 atoms, 12 k-points): 58 min on 16 vCPUs (AMD EPYC)"}, {"method": "HSE06", "program": "dft", "structure_from": "HSE06", "calculation": "the dielectric response", "qualified_as": {"refractive index": "of the electrons alone, at long wavelengths", "birefringence": "of the electrons alone, at long wavelengths; in size"}, "caution": "Some of these results are doubtful; see the notes after them.", "values": {"static permittivity": 14.4, "electronic permittivity": 4.21, "refractive index": 2.05, "birefringence": 0.166}, "details": {"static permittivity": "a mean over directions, with 20.9 along a, 12.5 across it in the plane of a and b, and 9.95 normal to that of the calculated P-1 cell", "electronic permittivity": "a mean over directions, with 4.47 along a, 4.01 across it in the plane of a and b, and 4.16 normal to that of the calculated P-1 cell", "refractive index": "a mean over directions, with 2.11 along a, 2 across it in the plane of a and b, and 2.04 normal to that of the calculated P-1 cell"}, "vCPU_hours": 5.1, "longest_run": "HSE06 DFPT Γ-point phonons with their ground state (22 atoms, 12 k-points): 12 min on 16 vCPUs (AMD EPYC)"}, {"method": "HSE06+D3", "program": "dft", "structure_from": "HSE06+D3", "calculation": "the dielectric response", "qualified_as": {"refractive index": "of the electrons alone, at long wavelengths", "birefringence": "of the electrons alone, at long wavelengths; in size"}, "values": {"static permittivity": 15.7, "electronic permittivity": 4.6, "refractive index": 2.14, "birefringence": 0.169}, "details": {"static permittivity": "a mean over directions, with 20.9 along a, 15.6 across it in the plane of a and b, and 10.4 normal to that of the calculated P-1 cell", "electronic permittivity": "a mean over directions, with 4.96 along a, 4.44 across it in the plane of a and b, and 4.39 normal to that of the calculated P-1 cell", "refractive index": "a mean over directions, with 2.23 along a, 2.11 across it in the plane of a and b, and 2.1 normal to that of the calculated P-1 cell"}, "vCPU_hours": 6.8, "longest_run": "HSE06+D3 DFPT Γ-point phonons with their ground state (22 atoms, 18 k-points): 14 min on 16 vCPUs (AMD EPYC)"}, {"method": "HSEsol", "program": "dft", "structure_from": "HSEsol", "calculation": "the dielectric response", "qualified_as": {"refractive index": "of the electrons alone, at long wavelengths", "birefringence": "of the electrons alone, at long wavelengths; in size"}, "values": {"static permittivity": 16.4, "electronic permittivity": 4.68, "refractive index": 2.16, "birefringence": 0.166}, "details": {"static permittivity": "a mean over directions, with 22 along a, 16 across it in the plane of a and b, and 11.1 normal to that of the calculated P-1 cell", "electronic permittivity": "a mean over directions, with 4.99 along a, 4.49 across it in the plane of a and b, and 4.54 normal to that of the calculated P-1 cell", "refractive index": "a mean over directions, with 2.23 along a, 2.12 across it in the plane of a and b, and 2.13 normal to that of the calculated P-1 cell"}, "vCPU_hours": 18, "longest_run": "HSEsol DFPT Γ-point phonons with their ground state (22 atoms, 18 k-points): 53 min on 16 vCPUs (AMD EPYC)"}, {"method": "PBE0", "program": "dft", "structure_from": "PBE0", "calculation": "the dielectric response", "qualified_as": {"refractive index": "of the electrons alone, at long wavelengths", "birefringence": "of the electrons alone, at long wavelengths; in size"}, "caution": "Some of these results are doubtful; see the notes after them.", "values": {"static permittivity": 14.5, "electronic permittivity": 4.2, "refractive index": 2.05, "birefringence": 0.164}, "details": {"static permittivity": "a mean over directions, with 20.8 along a, 11.4 across it in the plane of a and b, and 11.4 normal to that of the calculated P-1 cell", "electronic permittivity": "a mean over directions, with 4.45 along a, 3.97 across it in the plane of a and b, and 4.18 normal to that of the calculated P-1 cell", "refractive index": "a mean over directions, with 2.11 along a, 1.99 across it in the plane of a and b, and 2.05 normal to that of the calculated P-1 cell"}, "vCPU_hours": 21, "longest_run": "PBE0 DFPT Γ-point phonons with their ground state (22 atoms, 18 k-points): 66 min on 16 vCPUs (AMD EPYC)"}, {"method": "r²SCAN0", "program": "dft", "structure_from": "r²SCAN0", "calculation": "the dielectric response", "qualified_as": {"refractive index": "of the electrons alone, at long wavelengths", "birefringence": "of the electrons alone, at long wavelengths; in size"}, "values": {"static permittivity": 14.7, "electronic permittivity": 4.28, "refractive index": 2.07, "birefringence": 0.144}, "details": {"static permittivity": "a mean over directions, with 19.6 along a, 14.6 across it in the plane of a and b, and 9.94 normal to that of the calculated P-1 cell", "electronic permittivity": "a mean over directions, with 4.59 along a, 4.14 across it in the plane of a and b, and 4.11 normal to that of the calculated P-1 cell", "refractive index": "a mean over directions, with 2.14 along a, 2.03 across it in the plane of a and b, and 2.03 normal to that of the calculated P-1 cell"}, "vCPU_hours": 19, "longest_run": "r²SCAN0 DFPT Γ-point phonons with their ground state (22 atoms, 18 k-points): 63 min on 16 vCPUs (AMD EPYC)"}, {"method": "r²SCANh", "program": "dft", "structure_from": "r²SCANh", "calculation": "the dielectric response", "qualified_as": {"refractive index": "of the electrons alone, at long wavelengths", "birefringence": "of the electrons alone, at long wavelengths; in size"}, "values": {"static permittivity": 15.7, "electronic permittivity": 4.83, "refractive index": 2.2, "birefringence": 0.187}, "details": {"static permittivity": "a mean over directions, with 21.5 along a, 15.2 across it in the plane of a and b, and 10.3 normal to that of the calculated P-1 cell", "electronic permittivity": "a mean over directions, with 5.24 along a, 4.64 across it in the plane of a and b, and 4.63 normal to that of the calculated P-1 cell", "refractive index": "a mean over directions, with 2.29 along a, 2.15 across it in the plane of a and b, and 2.15 normal to that of the calculated P-1 cell"}, "vCPU_hours": 28, "longest_run": "r²SCANh DFPT Γ-point phonons with their ground state (22 atoms, 18 k-points): 95 min on 16 vCPUs (Intel Xeon)"}]}, "notes_on_the_results": {"notes_on_several_methods": [{"methods": ["LDA", "BLYP", "revPBE+D3", "r²SCAN, on the structure from r²SCAN", "r²SCAN+D3"], "note": "The k-mesh may be coarse for the vibrations. It wasn't refined further, since a small error in their forces would change the static permittivity by under 4%."}, {"methods": ["BLYP", "PBE", "revPBE", "RPBE", "PBE+U", "B3LYP", "HSE06", "PBE0"], "note": "Its relaxation moved far from the starting structure, so its bonding may differ from the real crystal's."}]}}